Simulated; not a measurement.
{"formula": "CeAl2", "space_group": "Fd-3m", "property": "the elastic constants, and the bulk, shear and Young's moduli", "method": {"name": "small strains, starting from the crystal as relaxed in rev-vdW-DF2", "program": "VASP 6.6.1", "run_in": "rev-vdW-DF2", "as_run": ["VASP strained the relaxed crystal, in rev-vdW-DF2."], "in_general": "The cell is strained slightly along each independent direction, its atoms are relaxed, and the elastic constants are read from the stresses, in the ground state's own method and magnetic order. The moduli are Hill's means for a dense polycrystal at 0 K. They say how a perfect crystal gives at first, and nothing of when it yields or breaks. Our DFT code, VASP or ABINIT gives the forces and stresses, and our own scripts fit the constants to them. Outside our DFT code they also relax the atoms, and they correct VASP's stress for its cutoff."}, "notes": ["VASP strained the relaxed crystal, in rev-vdW-DF2."], "structure": {"origin_choice": 2, "cell": {"a": 7.929}, "sites": [["Ce", "8a", 0.125, 0.125, 0.125], ["Al", "16d", 0.5, 0.5, 0.5]], "relaxed_in": "rev-vdW-DF2", "starting_structure": "a measured one from the Crystallography Open Database"}, "values": {"bulk_modulus_in_GPa": 74, "shear_modulus_in_GPa": 49, "Young's_modulus_in_GPa": 120}, "notes_on_the_results": {"notes": ["Elastic constants in GPa (atoms relaxed under strains of about 2%): C₁₁ = 158, C₁₂ = 31.8, C₄₄ = 40.6.", "A polycrystal, by Hill's mean: bulk modulus 74.0 GPa, shear modulus 48.6 GPa, Young's modulus 120 GPa, Poisson's ratio 0.23."]}, "run_times": {"this_calculation": ["The learned potential PET-OMat, finite-difference Hessian to precondition DFT's relaxation, 3 runs (6 atoms): 1 to 10 s each on 4 vCPUs (AMD EPYC), summing to 20 s.", "VASP, rev-vdW-DF2 relaxation in a fixed cell for the elastic constants, 3 runs (6 atoms, 12×12×12 k-mesh, spin-polarised): from 2.4 min (1 step) to 18 min (3 steps) on 16 vCPUs, summing to 31 min.", "Together these used 8.2 vCPU-hours."]}}